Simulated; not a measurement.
{"formula": "ScZrSnC", "space_group": "P6_3mc", "property": "optical response and colour of a metal", "method": {"name": "r²SCAN", "program": "dft", "known_error": "In our tests on 21 metals, its reflectance near 633 nm missed the measured one by 4 percentage points in the median, but by 19 to 28 in copper, TiN and AuAl₂, and in an earlier test by 38 in VN."}, "notes": ["The spectrum is that of independent particles, without local fields or spin–orbit coupling. The free electrons' damping isn't calculated, but taken as 0.1 eV. The transitions between bands are smeared by 0.1 eV, and their lifetimes, which would smooth peaks and dips, are left out.", "A reflectance is a flat surface's at normal incidence, and the colour is that of its mirror reflection in daylight. They and ε are means over polarisations. The film is free-standing and has that mean ε, and the sunlight is AM1.5G. The sphere is far smaller than the wavelength, and a value for a range is a mean over photon energy.", "The lowest plasmon is taken as the first energy at which ε₁ rises through zero with an ε₂ under 2, or under 5 if that zero is sharp. The strongest peak of energy loss can lie far higher. Over 8 eV ε₁ often grazes zero, so the plasmon can be many eV wide, and another zero could have counted. Its energy hasn't been tested against measurement.", "The remaining notes are on the crystal's structure and ground state.", "r²SCAN puts grey tin, the reference for Sn, about 0.1 eV per atom too far below white tin, the metal (against the real difference in Mehl et al., arXiv:2010.07168). So a metal's formation energy can be about 0.1 eV too high for each Sn atom, as our fit to measured intermetallics also finds, with a wide scatter. That changes its energy above the hull only where elemental Sn is a competing phase."], "values": {"unscreened_plasma_energy_of_free_electrons_eV": 3.66, "least_unscreened_plasma_energy_over_polarisations_eV": 1.11, "polarisation_of_plasmon_and_onset": "across c", "lowest_plasmon_eV": 15.34, "interband_onset_eV": null, "reflectance_percent": {"450 nm": 48, "550 nm": 52, "633 nm": 53, "650 nm": 52}, "permittivity_at_633_nm": {"ε1": 2.3, "ε2": 20}, "interband_ε2": {"0.5 eV": 38, "0.75 eV": 45, "1 eV": 30, "1.25 eV": 21, "1.5 eV": 19, "2 eV": 20, "3 eV": 12, "5 eV": 8.6}, "colour_CIELAB": {"L*": 77, "a*": 0, "b*": 4, "C*": 4}, "sunlight_absorbed_by_an_opaque_piece_percent": 46, "daylight_through_a_10_nm_film_percent": 27, "width_of_hyperbolic_range_eV": 0.08, "absorption_of_a_small_sphere_in_water_um2_per_um3": {"400 to 700 nm": 15, "700 to 1350 nm": 5.3}, "mean_interband_ε2_from_800_to_2500_nm": 32}, "structure": {"cell": {"a": 3.375, "c": 14.7}, "sites": [["Sc", "2b", "1/3", "2/3", 0], ["Zr", "2b", "1/3", "2/3", 0.333], ["Sn", "2b", "1/3", "2/3", 0.6677], ["C", "2a", 0, 0, 0.4158]], "relaxed_in": "r²SCAN", "starting_structure": "a calculated one from the Open Quantum Materials Database"}, "ground_state": {"method": "r²SCAN", "program": "dft", "energy_above_hull_meV_per_atom": 7, "magnetic_order": "none"}, "notes_on_the_results": {"notes": ["The free electrons' plasma energy is 3.66 eV (4.4 across c and 1.1 along c). The plasmon is given for light polarised across c, where the crystal conducts best. That polarisation's ε₁ first rises through zero at 1.49 eV, but with an ε₂ of 23 that is too damped to count as a plasmon. The lowest zero that is sharp, or has little loss, is the plasmon at 15.34 eV.", "Up to 8 eV, the mean ε₂ of the transitions between bands has a local peak of 49 at 0.7 eV. For light polarised across c, the ε₂ of the transitions between bands is already over 1 at 0.3 eV, the lowest energy that is looked at, so no onset is given. A clear window, in which it stays under 1 just above the plasmon, is looked for only where the plasmon lies under 5 eV.", "At 633 nm, by axis, ε is −2.5 + 23i across c and 12 + 13i along c. Depending on the polarisation, it reflects 58% across c and 42% along c, a contrast of 16 points.", "The absorption of a small sphere of it in water has no strong, clear peak between 0.5 and 5 eV, but rises to 60 μm² per μm³ by 5 eV. The sphere's plasmon needs ε₁ near −3.5 and a small ε₂.", "From 0.3 eV, the lowest energy that is looked at, to 0.38 eV the crystal is hyperbolic: ε₁ is negative for one polarisation and positive for another, and in both larger in size than ε₂. The loss matters least at 0.30 eV, where ε is −132 + 75i across c and 31 + 9.7i along c. Its upper end is set by the negative ε₁, and just beyond it ε is −51 + 53i across c."]}, "run_times": {"this_property": ["r²SCAN single point with independent-particle optics (8 atoms, 507 k-points, 63 empty bands, k·p interpolation between the k-points): 23 min on 4 vCPUs (AMD EPYC)."]}}